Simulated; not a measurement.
{"formula": "Fr2TlGdF6", "space_group": "Fm-3m", "property": "refractive index and optical absorption", "method": {"name": "r²SCAN by independent particles, moved to HSE06's gap, without excitons, local fields, phonons or spin–orbit coupling", "program": "dft", "known_error": "We have no test on magnets, and in our tests on 54 other crystals with direct gaps over 1.2 eV, it missed the refractive index measured below the gap by 3% on average."}, "notes": ["In a magnet one shift for all transitions is crude, and those within an ion's own shell, which colour many such crystals, are missing. If p, d or f levels of Tl form a band edge, spin–orbit coupling mixes them, which can brighten a weak or forbidden transition, though not one that parity forbids. r²SCAN misplaces the f levels of Gd, so the transitions from or to them are unreliable.", "Spin–orbit coupling, which is left out, narrows the band gap by an estimated 0.19 eV, and may move the onsets by as much.", "The onsets share the error of HSE06's gap. In our tests on ten halides of Tl or Pb, HSE06 without spin–orbit coupling missed the measured gap by 0.3 eV on average, either way.", "The remaining notes are on the crystal's structure and ground state.", "Nearly all the compounds of Fr from which the hull is built are copies of like elements' compounds, so a missing competing phase is likelier than usual.", "Without spin–orbit coupling, the gap in r²SCAN of a halide of Tl or Pb is typically about 10% too narrow.", "With spin–orbit coupling a gap in r²SCAN is usually too narrow, so it needn't be nearer the real one than the gap without.", "r²SCAN can choose the wrong magnetic order, or give one to a crystal that really has none."], "caution": "The crystal's structure or ground state is in some doubt; see the notes after the results.", "structure": {"cell": {"a": 9.773}, "sites": [["Fr", "8c", 0.25, 0.25, 0.25], ["Tl", "4a", 0, 0, 0], ["Gd", "4b", 0.5, 0.5, 0.5], ["F", "24e", 0.2737, 0, 0]], "relaxed_in": "r²SCAN", "starting_structure": "a guess, made by putting other elements into another crystal's structure, with its cell estimated from like compounds, by learned potentials and a fit to DFT's volumes"}, "values": {"refractive_index_at_long_wavelengths": 1.61, "electronic_permittivity": 2.59, "refractive_index_at_589_nm": 1.63, "abbe_number": 50, "onset_of_direct_absorption_at_1_per_μm_eV": 6.32, "onset_above_band_gap_eV": 0.53, "onset_of_direct_absorption_at_10_per_μm_eV": 6.36, "direct_absorption_at_589_nm_per_μm": 0, "efficiency_of_an_ideal_solar_cell_0.5_μm_thick_by_direct_absorption_percent": 0.0}, "ground_state": {"method": "r²SCAN", "program": "dft", "energy_above_hull_meV_per_atom": 4, "magnetic_order": "ferromagnetic", "kind_of_order_is_decided_in_this_method": false}, "notes_on_the_results": {"notes": ["Every transition is moved up by 1.00 eV, which makes the least direct gap 6.11 eV, as in HSE06. The band gap in HSE06 is 5.80 eV, and without phonons nothing is absorbed between the two.", "The transition across r²SCAN's least direct gap, at L, is forbidden or nearly so: its Kane energy 2|p|²/m is under 0.01 eV. The first transition at that point whose mean Kane energy is 1 eV or more lies 0.26 eV higher.", "Up to 13 eV, the mean ε₂, smoothed by 0.1 eV, has 7 peaks, of which the lowest in energy and the most prominent are 2.0 at 6.6 eV, 2.3 at 7.2 eV, 2.7 at 9.5 eV and 2.4 at 11.2 eV.", "The remaining notes are on the crystal's structure and ground state.", "The magnetic order is undecided, since the lowest states are too close to rank with confidence.", "The gap depends on the order: in r²SCAN and on the same k-points, another state, with opposed spins and no net moment, has a gap that is 0.07 eV wider."]}, "run_times": {"this_property": ["HSE06 single point with band energies (10 atoms, 3×3×3 k-mesh, bands at 4 k-points, spin-polarised): 31 s on 16 vCPUs (Intel Xeon).", "r²SCAN single point with independent-particle optics, 2 runs (10 atoms, 6×6×6 k-mesh, spin-polarised): 2.2 min (1 k-point for the optics, 38 empty bands) and 8.1 min (56 empty bands, k·p interpolation between the k-points) on 4 vCPUs (Intel Xeon).", "Together these used 49 vCPU-minutes."]}}